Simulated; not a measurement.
{"formula": "LiYbAlF6", "space_group": "P-31c", "property": "Seebeck coefficient against doping and temperature", "of": {"carriers": "electrons"}, "method": {"name": "Boltzmann equation at a constant relaxation time, on HSE06's bands with spin–orbit coupling, as our own script fitted them to its levels and r²SCAN's", "program": "The DFT code and BoltzTraP2 26.3.1", "known_error": "In our tests on five undoped semimetals at 300 K, it had the wrong sign in two, and missed the measured coefficients by 8 to 79 μV/K, while it gave another, Fe₂VAl, a false gap of about 1 eV. In later tests with the DFT code on ScAs and WSi₂, whose bands overlap by over 1 eV, it had the right signs, and missed their small coefficients by up to 7 μV/K. In our tests on 16 doped crystals with gaps under 1 eV in r²SCAN, it missed 66 measured coefficients by 20 μV/K in the median, and nine in ten by under 70."}, "notes": ["BoltzTraP2 interpolated the bands from 51 k-points that symmetry leaves distinct, and misses further points near the edges by about 1 meV.", "Each mass is that of one parabolic band with as many electrons and the same conductivity or Seebeck coefficient.", "The values without an axis are for grains of all orientations side by side.", "While one sign of carrier conducts, the coefficient depends on how the relaxation time changes with energy, and not on its length. The second set of values has scattering in proportion to the density of states, which in doped crystals missed measurements by more, nearly always falling short, and sometimes had the wrong sign.", "Doping only moves the Fermi level in the static crystal's bands, which is crude at 10²¹ per cm³. Phonon drag and polarons are left out, and whether the crystal can be so doped or so heated isn't calculated.", "The remaining notes are on the crystal's structure and ground state.", "r²SCAN binds trivalent Yb too weakly, by about 0.6 eV for each Yb atom beyond its usual error, and divalent YbCl₂ by 0.4, in our tests against measurement.", "r²SCAN puts ytterbium's filled 4f states too high, so the real gap may be much wider than r²SCAN's.", "With spin–orbit coupling a gap in r²SCAN is usually too narrow, so it needn't be nearer the real one than the gap without."], "caution": "Some of these results are doubtful; see the notes after them.", "values": {"net_doping_per_cm3": [1e+18, 1e+19, 1e+20, 1e+21], "seebeck_coefficient_microvolt_per_K": {"300 K": [-416, -223, -73, null], "600 K": [-506, -310, -135, null], "900 K": [-562, -365, -180, null]}, "seebeck_coefficient_with_scattering_by_density_of_states_microvolt_per_K": {"300 K": [-370, -182, -45, null], "600 K": [-457, -263, -98, null], "900 K": [-513, -316, -140, null]}, "seebeck_coefficient_by_axis_microvolt_per_K": {"a": {"300 K": [-414, -222, -76, null], "600 K": [-507, -311, -136, null], "900 K": [-562, -365, -179, null]}, "c": {"300 K": [-420, -225, -66, null], "600 K": [-503, -307, -133, null], "900 K": [-561, -365, -183, null]}}, "conductivity_over_relaxation_time_1e18_per_ohm_m_s": {"300 K": [0.051, 0.51, 4.9, null], "600 K": [0.05, 0.5, 4.8, null], "900 K": [0.049, 0.49, 4.8, null]}, "conductivity_over_relaxation_time_by_axis_1e18_per_ohm_m_s": {"a": {"300 K": [0.05, 0.5, 4.8, null], "600 K": [0.049, 0.49, 4.8, null], "900 K": [0.049, 0.49, 4.8, null]}, "c": {"300 K": [0.053, 0.54, 5.0, null], "600 K": [0.052, 0.51, 4.8, null], "900 K": [0.05, 0.5, 4.9, null]}}, "fermi_level_above_the_conduction_band_bottom_eV": {"300 K": [-0.06, 0.01, 0.14, null], "600 K": [-0.17, -0.05, 0.12, null], "900 K": [-0.31, -0.13, 0.09, null]}, "conductivity_mass_in_electron_masses": {"300 K": [0.55, 0.55, 0.58, null], "600 K": [0.56, 0.57, 0.58, null], "900 K": [0.57, 0.57, 0.58, null]}, "seebeck_mass_in_electron_masses": {"300 K": [0.55, 0.54, 0.54, null], "600 K": [0.55, 0.55, 0.57, null], "900 K": [0.57, 0.57, 0.58, null]}, "highest_power_factor_over_relaxation_time_1e10_W_per_m_K2_s": {"300 K": 3.0, "600 K": 9.2, "900 K": 17}, "doping_at_that_power_factor_per_cm3": {"300 K": 3e+19, "600 K": 2e+20, "900 K": 2e+20}, "seebeck_coefficient_at_that_power_factor_microvolt_per_K": {"300 K": -140, "600 K": -91, "900 K": -122}, "with_a_coefficient_of_at_least_100_microvolt_per_K": {"highest_power_factor_over_relaxation_time_1e10_W_per_m_K2_s": {"600 K": 9.1}, "doping_at_that_power_factor_per_cm3": {"600 K": 2e+20}, "seebeck_coefficient_at_that_power_factor_microvolt_per_K": {"600 K": -102}}, "gap_of_these_bands_eV": 2.28}, "structure": {"cell": {"a": 5.019, "c": 9.845}, "sites": [["Li", "2c", "1/3", "2/3", 0.25], ["Yb", "2b", 0, 0, 0], ["Al", "2d", "2/3", "1/3", 0.25], ["F", "12i", 0.0287, 0.3797, 0.6453]], "relaxed_in": "r²SCAN", "starting_structure": "a calculated one from the Materials Project"}, "ground_state": {"method": "r²SCAN", "program": "dft", "energy_above_hull_meV_per_atom": 0, "magnetic_order": "none"}, "notes_on_the_results": {"notes": ["The bands are r²SCAN's, corrected by a fit to HSE06's own levels at 38 k-points. Near the edges the fit misses a point that is left out of it by about 5 meV, on average.", "The bands have a gap of 2.28 eV, against next to no gap or overlap in r²SCAN with spin–orbit coupling. HSE06 places f bands only roughly, so these results would be unreliable if the narrow f bands of Yb lay near a band edge, which this calculation doesn't tell.", "Within 0.3 eV of their bottom, the conduction bands have minima at Γ (one valley).", "A null Seebeck coefficient at one doping is where the Fermi level would lie over 0.5 eV beyond the gap, which wasn't calculated.", "The highest power factor is sought among the dopings of 10¹⁷ to 10²¹ per cm³ that give the coefficient the carriers' own sign, and leave the Fermi level within 0.5 eV of the gap. At 600 K its coefficient is under 100 μV/K in size, so the carriers' own conduction of heat would leave a poor thermoelectric.", "The remaining notes are on the crystal's structure and ground state.", "Spin–orbit coupling takes the ground state's density of states at the Fermi level from 0.00 to 1.62 per eV per atom."]}, "run_times": {"this_property": ["r²SCAN+SOC single point with band energies, 5 runs (18 atoms, 108 k-points): from 13 s (bands at 12 k-points) to 38 s (bands at 73 k-points) on 16 vCPUs (Intel Xeon), summing to 1.9 min.", "Gaussian-process model of a hybrid's correction to the bands, 3 runs: 1 to 2 s each on 4 vCPUs, summing to 4 s.", "HSE06+SOC single point with band energies, 3 runs (18 atoms, 32 k-points, light settings): from 10 min (bands at 12 k-points) to 13 min (bands at 9 k-points) on 16 vCPUs (Intel Xeon), summing to 34 min.", "BoltzTraP2, band interpolation and Boltzmann transport (18 atoms, 10 bands, 51 irreducible k-points): 4 s on 4 vCPUs (Intel Xeon).", "BoltzTraP2, band interpolation and search for valleys (18 atoms, 10 bands, 51 irreducible k-points): 2 s on 4 vCPUs (Intel Xeon).", "Together these used 9.5 vCPU-hours."]}}